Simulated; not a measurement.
{"formula": "Ca2Cu2In", "space_group": "Immm", "property": "orbital make-up of the electronic states", "method": {"name": "r²SCAN, with Löwdin's projections of the states", "program": "our DFT code", "known_error": "In our tests on 61 crystals, our DFT code and VASP agreed within 0.05 eV on a centre and 1 point on a share nine times in ten, but another choice of orbitals often changes a share by 10 to 60% of itself, and typically moves a centre by 0.1 eV, or by 0.3 for an early metal's d and 0.7 for a metal's p."}, "notes": ["Our DFT code projects the states on free atoms' orbitals, made orthogonal by Löwdin's method, and our own script averages over energy, so counts and shares are approximate.", "A shell's centre is the mean energy of the middle 80% of its filled states, over all its element's atoms, and its marks are the means around their 10% and 90% points. Its count includes its share of the bonds, so a formally empty shell has one too.", "Energies are from the Fermi level, and states are counted down to −12 eV, or −17 for In 5s and In 5p. A shell may have gaps between its marks, so its centre is a mean and needn't be a level. Weight in a distant band can pull a mark far out, and the centre too.", "Densities of states are of both spins, and are converged to about 5%, except beside narrow peaks and in dips. Those at the Fermi level are averaged over about 0.1 eV, so beside a steep edge they take in its tail.", "The rest of the states lies in shells that aren't named, such as most elements' outer s, or in no orbital, as between the atoms. Most metals' empty p shells aren't projected on, so their neighbours' counts and shares take in part of that weight.", "The empty d shell of Ca is projected on for the shares, and not for the counts.", "The d shell of Ca is wide enough to take in part of the neighbours' states, so its weight at the Fermi level can be too high.", "These states are calculated without spin–orbit coupling, which would split In 5p."], "values": {"filled_shells": {"Cu 3d": {"electrons_per_atom": 9.8, "centre_eV": -2.97, "lower_mark_eV": -3.4, "upper_mark_eV": -2.4}, "In 5s": {"electrons_per_atom": 1.6, "centre_eV": -5.54, "lower_mark_eV": -7.1, "upper_mark_eV": -1.8}, "In 5p": {"electrons_per_atom": 3.4, "centre_eV": -1.82, "lower_mark_eV": -4.3, "upper_mark_eV": -0.3}}, "states_at_the_fermi_level_per_eV_per_atom": 0.37, "mean_states_per_eV_per_atom_in_ranges_from_the_fermi_level": {"−1.5 to 0 eV": 0.48, "−0.3 to 0 eV": 0.47, "0 to 0.3 eV": 0.35, "0 to 1.5 eV": 0.53}, "shares_at_the_fermi_level_percent": {"In 5p": 38, "Ca 3d": 33, "Cu 3d": 7, "In 5s": 2, "the rest": 21}, "states_at_the_fermi_level_per_eV_per_atom_of_its_element": {"Ca 3d": 0.3, "Cu 3d": 0.064, "In 5s": 0.029, "In 5p": 0.69}}, "structure": {"cell": {"a": 4.347, "b": 5.742, "c": 8.93}, "sites": [["Ca", "4i", 0, 0, 0.2981], ["Cu", "4g", 0, 0.285, 0], ["In", "2b", 0, 0.5, 0.5]], "relaxed_in": "r²SCAN", "starting_structure": "a calculated one from the Open Quantum Materials Database"}, "ground_state": {"method": "r²SCAN", "program": "our DFT code", "energy_above_hull_meV_per_atom": 22, "magnetic_order": "none"}, "notes_on_the_results": {"notes": ["Within 1.5 eV of the Fermi level the density of states, per eV and atom and averaged over about 0.1 eV, is highest (0.76) at +1.30 eV. Within 1.5 eV of the Fermi level it is lowest (0.34) at the lower end of that range."]}, "run_times": {"this_property": ["Our DFT code, r²SCAN single point with density of states, 2 runs (5 atoms, 10×10×10 k-mesh, 19×19×19 k-mesh for the density of states): 20 to 29 s each on 16 vCPUs (AMD EPYC).", "Of these, the runs added for the analysis of the shells (methods run: r²SCAN) used 7.7 vCPU-minutes.", "Of these, the runs added for the analysis of the Fermi level (methods run: r²SCAN) used 5.3 vCPU-minutes.", "A calculation may also rest on runs that weren't added for it."]}}